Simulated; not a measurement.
{"formula": "Ba5Pd2Au", "space_group": "I4/mcm", "property": "electric field gradients and quadrupole couplings", "method": {"name": "r²SCAN", "program": "our DFT code", "known_error": "These runs use's own PAW data, which differ from the ground state's."}, "notes": ["The gradients are for atoms at rest. Vzz is the tensor's principal value of largest size. A coupling is the size of eQVzz/h, for the isotope's tabulated quadrupole moment Q (Stone, IAEA, INDC(NDS)-0833, 2021). A site's number counts its element's sites in the structure's order.", "Spin–orbit coupling is left out, which can move the gradients at and beside Au. In our tests it moved some heavy elements' by next to nothing, and Bi's in Bi₂Se₃ by over half."], "caution": "Some of these results are doubtful; see the notes after them.", "structure": {"cell": {"a": 8.49, "c": 16.064}, "sites": [["Ba", "4c", 0, 0, 0], ["Ba", "16l", 0.1737, 0.6737, 0.1378], ["Pd", "8h", 0.3816, 0.8816, 0], ["Au", "4a", 0, 0, 0.25]], "relaxed_in": "r²SCAN", "starting_structure": "a guess, made by putting other elements into another crystal's structure, and relaxing or resizing it with learned potentials"}, "values": {"sites": {"Ba1": {"Vzz_1e21_V_per_m2": 5.51, "asymmetry": 0.0, "isotope": "137Ba", "quadrupole_coupling_size_MHz": 31.5, "highest_NQR_line_MHz": 15.7}, "Ba2": {"Vzz_1e21_V_per_m2": -2.64, "asymmetry": 0.16, "isotope": "137Ba", "quadrupole_coupling_size_MHz": 15.1, "highest_NQR_line_MHz": 7.56}, "Pd": {"Vzz_1e21_V_per_m2": -7.06, "asymmetry": 0.33, "isotope": "105Pd", "quadrupole_coupling_size_MHz": 113, "highest_NQR_line_MHz": 33.1}, "Au": {"Vzz_1e21_V_per_m2": -16.2, "asymmetry": 0.0, "Vzz_axis": "along c", "isotope": "197Au", "quadrupole_coupling_size_MHz": 214, "highest_NQR_line_MHz": 107}}}, "ground_state": {"method": "r²SCAN", "program": "our DFT code", "energy_above_hull_meV_per_atom": 26, "magnetic_order": "none"}, "notes_on_the_results": {"notes": ["By Löwdin's projections in our DFT code, Au's d orbitals hold 9.72 electrons, and dxy + dx²−y² − (dxz + dyz)/2 − dz² is 0.00, with z along the axis of Vzz. These counts move charge from anions to cations, so they compare only between sites with like neighbours, and to about 0.03 electron. A positive imbalance makes Vzz more positive, but uneven p orbitals, which aren't counted, often outweigh it.", "The gradient at Pd is what is left of large parts that cancel. In our repeats of gradients over 0.3 × 10²¹ V/m² that passed our other checks, our DFT code's and VASP's sizes differed by over a quarter at 3 of 36 sites of Pd.", "The gradient at Au is less sure than the known error says. Those of linear gold(I) were 11 to 38% too small, and those of square-planar gold(III) up to 1.9 mm/s off, most of all where the measured one is near zero.", "At Ba1, Ba2 and Pd, a coarser mesh of k-points may change the gradient by up to a quarter, or by 0.04 × 10²¹ V/m² where it is small."]}, "run_times": {"this_property": ["Our DFT code, r²SCAN single point with electric field gradients (16 atoms, 392 k-points): 93 s on 4 vCPUs (Intel Xeon).", "Our DFT code, r²SCAN single point with electric field gradients on a coarser k-mesh as a check (16 atoms, 147 k-points): 47 s on 4 vCPUs (Intel Xeon).", "Our DFT code, r²SCAN single point (16 atoms, 147 k-points): 55 s on 4 vCPUs (Intel Xeon).", "Together these used 13 vCPU-minutes."]}}